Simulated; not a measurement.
{"formula": "In7GeIrO8", "space_group": "F-43m", "property": "large polarons", "method": {"name": "r²SCAN, by Fröhlich's model and Feynman's solution of it, from the band masses, the Born charges and the vibrations at Γ", "program": "dft", "known_error": "In our tests on six simple semiconductors and halides, the electrons' coupling lay within 20% of the value that follows from measurements in five (listed by Devreese, arXiv:cond-mat/0004497) and was half of it in CuCl (whose measured phonon we took from memory), and holes, edges of d or f bands and compounds of Pb, Bi or Po weren't tested."}, "notes": ["Spin–orbit coupling is left out. Where an edge is made of the levels of In or Ir, other than s levels, it can change that carrier's mass severalfold, and the other values change with the mass.", "Masses are in electron masses, at the polar phonons' energy from each band edge, and α is the Fröhlich coupling. The model leaves out short-range forces, which can trap a carrier whatever its α.", "The remaining notes are on the crystal's structure and ground state.", "The gap of an oxide of Zn, Cd, In or tetravalent Sn in r²SCAN is often half the real one."], "caution": "Some of these results are doubtful; see the notes after them.", "structure": {"cell": {"a": 10.162}, "sites": [["In", "4a", 0, 0, 0], ["In", "24g", 0.5006, 0.25, 0.25], ["Ge", "4b", 0.5, 0.5, 0.5], ["Ir", "4c", 0.25, 0.25, 0.25], ["O", "16e", 0.6011, 0.6011, 0.6011], ["O", "16e", 0.8796, 0.8796, 0.8796]], "relaxed_in": "r²SCAN", "starting_structure": "a calculated one from the Materials Project"}, "values": {"electron_frohlich_coupling": 0.512, "electron_polaron_binding_meV": 25, "electron_polaron_mass_m_e": 0.15, "hole_frohlich_coupling": 3.79, "hole_polaron_binding_meV": 197, "hole_polaron_mass_m_e": null, "mean_longitudinal_polar_phonon_meV": 49}, "ground_state": {"method": "r²SCAN", "program": "dft", "energy_above_hull_meV_per_atom": 0, "magnetic_order": "none"}, "notes_on_the_results": {"notes": ["ε∞ is 6.89 and ε₀ is 16.5, and 1/ε∞ − 1/ε₀, as a mean over directions, is 0.0845. The longitudinal polar modes that screen most lie between 26 and 60 meV.", "Electrons, at Γ: the conductivity mass is 0.13, and α uses ⟨√m⟩² = 0.13. Summed over the polar modes, α is 0.51, and with a mean phonon of 49 meV the length √(ħ/2mω) is 24.8 Å. The polaron is bound by 25.3 meV, and its mass is 0.15.", "Holes, at L: the conductivity mass is 5.6, and α uses ⟨√m⟩² = 6.9, over 2 bands. Summed over the polar modes, α is 3.79, and with a mean phonon of 49 meV the length √(ħ/2mω) is 3.3 Å. The polaron is bound by 197 meV, and its mass is 14. The bands' mixing, which is left out, would make the polaron heavier. By direction and band, the masses run from about 0.83 to 58 or more, so one mass stands for them only roughly. So heavy a carrier, with so short a length, may really be a small polaron, which this model doesn't describe. Many carriers would lie further from the edge than the band was followed, so the conductivity mass and the polaron's mass are rough. The band is no ellipsoid, and by a rough estimate its warping could change the polaron's mass by over a fifth. So the polaron's mass counts as no value. At Γ the valence bands are within 0.05 eV of this edge, which a parabola with that conductivity mass wouldn't be, so the holes' values are rough.", "Each band within 0.12 eV of an edge is calculated out to 0.4 Å⁻¹ from it, and interpolated smoothly between the calculated directions. The conductivity mass is from the carriers' mean squared speed in those bands, by Boltzmann's weights. Their kT is set to two fifths of the phonons' energy, so that a parabolic band's current would be carried at that energy.", "For the coupling and the range of masses, a band is taken as a parabola in each direction, which understates α and the polaron's mass where it flattens further out. Where it doesn't reach the phonons' energy, the parabola is fitted where it comes nearest to that, and is rough. In the coupling, a split-off band counts by its Boltzmann factor at 300 K, or is left out if it's over 0.04 eV away and flat in some direction. A polaron's mass is the conductivity mass times the factor that Feynman's whole solution gives for the ellipsoid that best fits its band.", "With so narrow a calculated gap, ε∞ and a light band's mass can be far off, and the polarons' values with them."]}, "run_times": {"this_property": ["r²SCAN DFPT Γ-point phonons, permittivity and Born charges with their ground state (17 atoms, 5×5×5 k-mesh, 10×10×10 k-mesh for the field's response in a reduced basis): 13 min on 16 vCPUs (AMD EPYC).", "r²SCAN single point with band energies (17 atoms, 5×5×5 k-mesh, bands at 49 k-points): 13 s on 16 vCPUs (AMD EPYC).", "r²SCAN single point with band energies, 2 runs (17 atoms, 5×5×5 k-mesh): 54 s (bands at 35 k-points) and 3.1 min (bands at 169 k-points) on 4 vCPUs (Intel Xeon).", "Together these used 3.8 vCPU-hours."]}}